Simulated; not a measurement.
{"formula": "Ba2CaZn3", "space_group": "Cmmm", "property": "relaxed structure and formation energy", "method": {"name": "r²SCAN", "program": "dft", "known_error": "On alloys and other crystals with few anions or none in our tests, it missed measured formation enthalpies by 0.05 eV per atom and volumes by 1.5% on average. Its competing phases and elements may have used any of our builds. Put on one zero, their energies agreed within 0.13 meV per atom in nine of ten, but about one magnetic run in fifty ended in another state."}, "notes": ["A learned potential took the relaxation's first steps, and DFT finished it. No distortion of lower symmetry was looked for, except any that an order of spins or orbitals brings, so the crystal may be unstable against one.", "The hull is built from a list of measured and predicted phases of these elements, in the same method. Most of those were relaxed by a learned potential and then loosely by DFT, which in a few left the potential's cell as it was.", "The states at the Fermi level are averaged over about 0.1 eV.", "A label such as Ba1 counts that element's sites, in the structure's order.", "The formation energy is relative to bcc Ba, fcc Ca and hcp Zn.", "Our list of phases has no other structure of this formula, so none was compared."], "values": {"formation_energy_eV_per_atom": -0.158, "energy_above_hull_meV_per_atom": 75, "cohesive_energy_eV_per_atom": 1.92, "band_gap_eV": 0.0, "states_at_fermi_level_per_eV_per_atom": 0.71, "unenhanced_sommerfeld_coefficient_mJ_per_K2_per_mol_of_atoms": 1.68, "density_g_per_cm3": 4.63, "volume_Å3_per_atom": 30.5, "magnetic_order": "none", "dimensions_of_bonding": 3, "is_polar": false, "nearest_neighbours_Å": {"Ca–Zn": 3.13, "Ba–Zn": 3.32}, "neighbours": {"Ba1": "8 Zn (4 at 3.50 and 4 at 3.71 Å) and 6 Ba (2 at 3.89 and 4 at 3.96 Å)", "Ba2": "8 Zn (4 at 3.32 and 4 at 3.35 Å) and 2 Ba at 3.89 Å", "Ba3": "8 Zn (2 at 3.50, 2 at 3.52 and 4 at 3.61 Å), 2 Ca at 3.89 Å and 4 Ba at 3.96 Å", "Ca": "8 Zn (2 at 3.13, 4 at 3.23 and 2 at 3.33 Å) and 4 Ba (2 at 3.89 and 2 at 3.96 Å)", "Zn1": "6 Ba (2 at 3.32 and 4 at 3.50 Å) and 2 Ca at 3.33 Å", "Zn2": "3 Ca (1 at 3.13 and 2 at 3.23 Å), 1 Zn at 3.23 Å and 5 Ba at 3.35 to 3.71 Å"}, "shortest_distances_of_other_pairs_Å": {"Ca–Ca": 3.95}, "lowest_mixture_of_other_formulas": [{"formula": "Ba2Zn", "space_group": "I4/mmm", "share_of_atoms": 0.5, "formation_energy_eV_per_atom": -0.149, "structure_is_from": "the Materials Project"}, {"formula": "CaZn2", "space_group": "Imma", "share_of_atoms": 0.5, "formation_energy_eV_per_atom": -0.318, "structure_is_from": "the Materials Project"}], "energy_above_that_mixture_meV_per_atom": 75}, "structure": {"cell": {"a": 5.587, "b": 16.83, "c": 7.786}, "sites": [["Ba", "2a", 0, 0, 0], ["Ba", "2d", 0, 0, 0.5], ["Ba", "4i", 0, 0.3336, 0], ["Ca", "4j", 0, 0.3332, 0.5], ["Zn", "4l", 0, 0.5, 0.2698], ["Zn", "8n", 0, 0.1741, 0.2926]], "relaxed_in": "r²SCAN", "before_relaxation": {"source": "a calculated one from the Alexandria database", "space_group": "Cmmm", "cell": {"a": 5.649, "b": 16.934, "c": 7.834}, "sites": [["Ba", "2a", 0, 0, 0], ["Ba", "2d", 0, 0, 0.5], ["Ba", "4i", 0, 0.3341, 0], ["Ca", "4j", 0, 0.3325, 0.5], ["Zn", "4l", 0, 0.5, 0.2682], ["Zn", "8n", 0, 0.1736, 0.2851]]}}, "notes_on_the_results": {"notes": ["No lower state came from starting with parallel or opposed spins."]}, "run_times": {"relaxation_and_ground_state": ["The learned potential PET-MAD, first guess at the structure, which DFT may not use (12 atoms): 18 s on 4 vCPUs (AMD EPYC).", "r²SCAN single point, 3 runs (12 atoms): from 7 s (120 k-points, light settings) to 19 s (160 k-points, light settings) on 4 vCPUs, summing to 45 s.", "r²SCAN single point, 9 runs: from 9 s (12 atoms, 120 k-points, spin-polarised, light settings) to 23 s (24 atoms, 80 k-points, spin-polarised, light settings) on 16 vCPUs (AMD EPYC), summing to 2.0 min.", "r²SCAN relaxation (12 atoms, 120 k-points, 5 steps): 12 s on 16 vCPUs (AMD EPYC).", "r²SCAN single point with band energies (12 atoms, 144 k-points, bands at 124 k-points): 17 s on 16 vCPUs (AMD EPYC).", "Together these used 44 vCPU-minutes."]}}